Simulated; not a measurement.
{"formula": "Rb2CmCl5", "space_group": "Pnma", "property": "relaxed structure and formation energy", "method": {"name": "r²SCAN+rVV10", "program": "dft", "known_error": "On compounds of Pa to Cm in our tests, with or without rVV10, it missed over 50 measured formation enthalpies by 0.07 to 0.08 eV per atom and 147 volumes by 2.2% on average."}, "notes": ["DFT took every step of the relaxation. No distortion of lower symmetry was looked for, except any that an order of spins or orbitals brings, so the crystal may be unstable against one.", "The values with spin–orbit coupling rest on a further run, with no atom moved and the spins started along c. All the others leave it out. With Pa to Cm we haven't tested the coupling's effect on the formation energy against measurement, and it can differ much between functionals and between programs.", "The hull is built from a list of measured and predicted phases of these elements, in the same method. Most of those were relaxed by a learned potential and then loosely by DFT, which in a few left the potential's cell as it was.", "In our tests the cohesive energies of Th to Cm missed by up to 1 eV per atom.", "The density takes Cm's mass number as 247.", "A label such as Cl1 counts that element's sites, in the structure's order.", "The formation energy is relative to bcc Rb, antiferromagnetic distorted double hcp Cm and Cl₂ molecules.", "Our list of phases has no other structure of this formula, so none was compared.", "Nearly all the compounds of Cm from which the hull is built are copies of like elements' compounds, so a missing competing phase is likelier than usual.", "Curium has no stable isotope, so this crystal is radioactive.", "The gap of a halide in r²SCAN+rVV10 is typically 25 to 35% too narrow, by our tests.", "With spin–orbit coupling a gap in r²SCAN+rVV10 is usually too narrow, so it needn't be nearer the real one than the gap without.", "r²SCAN+rVV10 can choose the wrong magnetic order, or give one to a crystal that really has none."], "caution": "Some of these results are doubtful; see the notes after them.", "structure": {"cell": {"a": 12.885, "b": 8.841, "c": 8.08}, "sites": [["Rb", "8d", 0.1701, 0.0082, 0.0651], ["Cm", "4c", 0.0057, 0.25, 0.5735], ["Cl", "4c", 0.0095, 0.25, 0.9139], ["Cl", "4c", 0.1818, 0.25, 0.3868], ["Cl", "4c", 0.2993, 0.25, 0.8487], ["Cl", "8d", 0.0694, 0.5441, 0.6677]], "relaxed_in": "r²SCAN+rVV10", "before_relaxation": {"source": "a guess, made by putting other elements into another crystal's structure, with its cell estimated from like compounds, by learned potentials and a fit to DFT's volumes", "space_group": "Pnma", "cell": {"a": 13.12, "b": 8.879, "c": 8.208}, "sites": [["Rb", "8d", 0.1708, 0.0057, 0.0619], ["Cm", "4c", 0.0043, 0.25, 0.5698], ["Cl", "4c", 0.0133, 0.25, 0.8999], ["Cl", "4c", 0.1759, 0.25, 0.3901], ["Cl", "4c", 0.3057, 0.25, 0.8521], ["Cl", "8d", 0.0679, 0.5422, 0.6604]]}}, "values": {"formation_energy_eV_per_atom": -2.525, "energy_above_hull_meV_per_atom": 0, "cohesive_energy_eV_per_atom": 4.07, "band_gap_eV": 4.14, "gap_is_direct": true, "least_direct_gap_eV": 4.14, "density_g_per_cm3": 4.3, "volume_Å3_per_atom": 28.76, "magnetic_order": "antiferromagnetic", "kind_of_order_is_decided_in_this_method": false, "net_moment_μB_per_formula_unit": 0.0, "formation_energy_with_spin_orbit_eV_per_atom": -2.513, "band_gap_with_spin_orbit_eV": 3.65, "dimensions_of_bonding": 3, "is_polar": false, "nearest_neighbours_Å": {"Cm–Cl": 2.72, "Rb–Cl": 3.22}, "neighbours": {"Rb": "9 Cl at 3.22 to 3.78 Å", "Cm": "7 Cl at 2.72 to 2.84 Å", "Cl1": "1 Cm at 2.75 Å and 4 Rb (2 at 3.22 and 2 at 3.26 Å)", "Cl2": "1 Cm at 2.72 Å and 4 Rb (2 at 3.31 and 2 at 3.37 Å)", "Cl3": "1 Cm at 2.73 Å and 4 Rb (2 at 3.22 and 2 at 3.26 Å)", "Cl4": "2 Cm at 2.83 and 2.84 Å (108° apart) and 3 Rb (1 at 3.47, 1 at 3.49 and 1 at 3.78 Å)"}, "lowest_mixture_of_other_formulas": [{"formula": "Rb3CmCl6", "space_group": "C2/c", "share_of_atoms": 0.75, "formation_energy_eV_per_atom": -2.46, "structure_is_by_analogy": true}, {"formula": "RbCm2Cl7", "space_group": "Pnma", "share_of_atoms": 0.25, "formation_energy_eV_per_atom": -2.578, "structure_is_by_analogy": true}], "energy_above_that_mixture_meV_per_atom": -35}, "notes_on_the_results": {"notes": ["The lowest orders that were compared lie within 1 meV per magnetic atom of each other, so in this method the crystal would order only below about 10 K, if at all, unless other pairs of spins couple more strongly.", "Through its 7 Cl, Cm shares edges with 2 Cm. That count leaves out Rb.", "The relaxed crystal is itself among the listed phases, one built by analogy with a form of Rb₂SmCl₅.", "The magnetic order is undecided, since the lowest states are too close to rank with confidence.", "The band gap is direct, at the zone-boundary point k = (0, 0.5, 0.5). The conduction bands are as low at the zone-boundary point k = (0, 0, 0.5), to within 0.01 eV. Here k is in the reciprocal axes of the conventional cell.", "Its band edges weren't searched for again with spin–orbit coupling, so its gap with that may be too wide."]}, "run_times": {"relaxation_and_ground_state": ["r²SCAN+rVV10 single point, 15 runs (spin-polarised): from 34 s (32 atoms, 18 k-points, light settings) to 3.4 min (32 atoms, 48 k-points) on 16 vCPUs, summing to 20 min.", "r²SCAN+rVV10 relaxation (32 atoms, 12 k-points, spin-polarised, 7 steps): 4.3 min on 16 vCPUs (Intel Xeon).", "r²SCAN+rVV10 single point with band energies, 3 runs (32 atoms, spin-polarised): from 3.3 min (8 k-points, bands at 12 k-points) to 7.0 min (48 k-points, bands at 19 k-points) on 16 vCPUs (Intel Xeon), summing to 16 min.", "r²SCAN+rVV10+SOC single point with band energies (32 atoms, 8 k-points, bands at 12 k-points): 11 min on 16 vCPUs (Intel Xeon).", "Together these used 14 vCPU-hours."]}}